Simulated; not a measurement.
{"formula": "LaCo2SiP", "space_group": "I4mm", "property": "relaxed structure and formation energy", "method": {"name": "r²SCAN", "program": "dft", "known_error": "On magnetic metals in our tests, it missed measured formation enthalpies by 0.08 eV per atom and volumes by 2% on average. Its competing phases and elements may have used any of our builds. Put on one zero, their energies agreed within 0.13 meV per atom in nine of ten, but about one magnetic run in fifty ended in another state."}, "notes": ["A learned potential took the relaxation's first steps, and DFT finished it. No distortion of lower symmetry was looked for, except any that an order of spins or orbitals brings, so the crystal may be unstable against one.", "The hull is built from a list of measured and predicted phases of these elements, in the same method. Most of those were relaxed by a learned potential and then loosely by DFT, which in a few left the potential's cell as it was.", "In our tests the cohesive energies of 22 transition metals missed by 0.4 eV per atom on average, and a compound carries its elements' errors in proportion.", "The states at the Fermi level are averaged over about 0.1 eV.", "Our list of phases has no other structure of this formula, so none was compared.", "r²SCAN puts the magnetic metals Cr, Fe and Co too low in energy beside many of their compounds, so one that has been made can seem unstable, most of all where that element is among its competing phases. In our tests, the formation energies of CoSb, Co₂P, Zr₂Co, HfCo₂, FeGe, FeSi and Cr₃Si lay about 0.1 to 0.2 eV per atom above measured ones, but those of Pt's alloys with Cr or Fe (CrPt₃, FePt, FePt₃ and Fe₃Pt) lay about as far below.", "r²SCAN can give a metal moments that are too large, or that the real one lacks, and can choose the wrong order."], "structure": {"cell": {"a": 3.996, "c": 9.885}, "sites": [["La", "2a", 0, 0, 0], ["Co", "4b", 0, 0.5, 0.2448], ["Si", "2a", 0, 0, 0.3555], ["P", "2a", 0, 0, 0.6404]], "relaxed_in": "r²SCAN", "before_relaxation": {"source": "a calculated one from the Open Quantum Materials Database", "space_group": "I4mm", "cell": {"a": 3.977, "c": 9.885}, "sites": [["La", "2a", 0, 0, 0], ["Co", "4b", 0, 0.5, 0.2446], ["Si", "2a", 0, 0, 0.3598], ["P", "2a", 0, 0, 0.6354]]}}, "values": {"formation_energy_eV_per_atom": -0.838, "energy_above_hull_meV_per_atom": 83, "cohesive_energy_eV_per_atom": 5.13, "band_gap_eV": 0.0, "states_at_fermi_level_per_eV_per_atom": 0.49, "unenhanced_sommerfeld_coefficient_mJ_per_K2_per_mol_of_atoms": 1.16, "density_g_per_cm3": 6.65, "volume_Å3_per_atom": 15.78, "magnetic_order": "ferromagnetic", "kind_of_order_is_decided_in_this_method": true, "net_moment_μB_per_formula_unit": 1.56, "dimensions_of_bonding": 3, "is_polar": true, "nearest_neighbours_Å": {"Co–P": 2.25, "Co–Si": 2.28, "La–Co": 3.14}, "neighbours": {"La": "8 Co (4 at 3.14 and 4 at 3.22 Å), 4 P at 3.15 Å, 5 Si (4 at 3.17 and 1 at 3.51 Å) and 4 La at 4.00 Å [1 more P at 3.55 Å]", "Co": "2 P at 2.25 Å, 2 Si at 2.28 Å, 4 Co at 2.83 Å and 4 La (2 at 3.14 and 2 at 3.22 Å)", "Si": "4 Co at 2.28 Å and 4 La at 3.17 Å [1 more La at 3.51 Å]", "P": "4 Co at 2.25 Å and 4 La at 3.15 Å"}, "shortest_distances_of_other_pairs_Å": {"Si–Si": 4.0}, "lowest_mixture_of_other_formulas": [{"formula": "Co3Si", "space_group": "Fm-3m", "share_of_atoms": 0.4, "formation_energy_eV_per_atom": -0.24, "structure_is_by_analogy": true}, {"formula": "LaP", "space_group": "Fm-3m", "share_of_atoms": 0.4, "formation_energy_eV_per_atom": -1.823, "structure_is_from": "the Materials Project"}, {"formula": "CoSi", "space_group": "P2_13", "share_of_atoms": 0.2, "formation_energy_eV_per_atom": -0.479, "structure_is_from": "the Materials Project"}], "energy_above_that_mixture_meV_per_atom": 83}, "notes_on_the_results": {"notes": ["Through its 4 P, La shares edges with 4 La, and corners with 4 La (La–P–La 128°). That count leaves out Co and Si.", "The formation energy is relative to double hcp La, ferromagnetic fcc Co (lower in r²SCAN than its usual form), diamond Si and black P (measured enthalpies usually start from red P or else from white P, which lies higher)."]}, "run_times": {"relaxation_and_ground_state": ["The learned potential PET-OMat, first guess at the structure, which DFT may not use (5 atoms): 10 s on 4 vCPUs (AMD EPYC).", "r²SCAN single point, 9 runs: from 7 s (5 atoms, 576 k-points, light settings) to 27 s (10 atoms, 288 k-points, spin-polarised, light settings) on 4 vCPUs, summing to 2.6 min.", "r²SCAN single point, 5 runs (spin-polarised): from 15 s to 23 s (both of those: 20 atoms, 144 k-points, light settings) on 16 vCPUs (AMD EPYC), summing to 89 s.", "r²SCAN relaxation (5 atoms, 512 k-points, spin-polarised, 6 steps): 29 s on 4 vCPUs (AMD EPYC).", "r²SCAN relaxation, 3 runs (spin-polarised): from 10 s (5 atoms, 1,200 k-points, 5 steps) to 34 s (10 atoms, 600 k-points, 5 steps) on 16 vCPUs (AMD EPYC), summing to 63 s.", "r²SCAN single point (5 atoms, 576 k-points, spin-polarised, light settings): 41 s on 4 vCPUs (AMD EPYC).", "r²SCAN single point with band energies (5 atoms, 1,200 k-points, bands at 284 k-points, spin-polarised): 17 s on 16 vCPUs (AMD EPYC).", "Together these used 61 vCPU-minutes."]}}